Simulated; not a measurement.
{"formula": "Sr3In2Bi4", "space_group": "Pnnm", "property": "band gap", "method": {"name": "HSE06, without phonons or spin–orbit coupling, but for the values that name the coupling", "program": "dft", "known_error": "In our tests HSE06 closed several narrow gaps, of up to 0.3 eV, and an optical one of 0.75 eV. A zero can also be false where the real crystal has a lower symmetry."}, "caution": "The crystal's structure or ground state is in some doubt; see the notes after the results.", "values": {"band_gap_eV": 0.0, "band_gap_with_spin_orbit_eV": 0.0}, "structure": {"cell": {"a": 7.298, "b": 17.905, "c": 4.901}, "sites": [["Sr", "2a", 0, 0, 0], ["Sr", "4g", 0.3019, 0.1965, 0], ["In", "4g", 0.1463, 0.4119, 0], ["Bi", "4g", 0.2168, 0.829, 0], ["Bi", "4g", 0.252, 0.5716, 0]], "relaxed_in": "r²SCAN+rVV10", "starting_structure": "a calculated one from the Alexandria database"}, "ground_state": {"method": "r²SCAN+rVV10", "program": "dft", "energy_above_hull_meV_per_atom": 7, "band_gap_eV": 0.0, "band_gap_with_spin_orbit_eV": 0.0, "magnetic_order": "none"}, "notes_on_the_results": {"notes": ["The bands touch, cross or nearly do, so any gap is under 0.05 eV.", "The band edges aren't followed once the gap has closed, so how far the bands overlap or have crossed is unknown.", "When HSE06 is made self-consistent with spin–orbit coupling, any gap is still under 0.05 eV.", "The remaining notes are on the crystal's structure and ground state.", "The ground state's bands, in r²SCAN+rVV10, touch or overlap only slightly, and that functional can close a real gap.", "Spin–orbit coupling takes the ground state's density of states at the Fermi level from 0.02 to 0.09 per eV per atom."]}, "run_times": {"this_property": ["HSE06 single point with band energies (18 atoms, 24 k-points, bands at 5 k-points): 58 s on 32 vCPUs (Intel Xeon).", "HSE06+SOC single point with band energies (18 atoms, 24 k-points, bands at 2 k-points): 33 min on 8 vCPUs (Intel Xeon).", "Together these used 4.9 vCPU-hours."]}}